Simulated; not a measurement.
{"formula": "WN", "space_group": "P-6m2", "property": "pair of antisites", "of": {"defect": "N and W on each other's sites", "ends_as": "another defect, in which an exchanged atom lies far from the site that it was given", "charge": 0}, "method": {"name": "r²SCAN supercell, relaxed in a fixed cell", "program": "dft", "known_error": "It wasn't checked against measurement; in seven tests a larger cell changed it by up to 0.34 eV, and may change it by more where the two atoms aren't neighbours or leave their sites."}, "notes": ["Two nearby atoms of unlike elements, from among N and W, were exchanged in a supercell of 64 atoms that repeats every 9.5 Å, and all atoms were relaxed in the fixed cell.", "The values leave out spin–orbit coupling.", "The remaining notes are on the crystal's structure and ground state.", "A real form can lie above another if it is made at high pressure or temperature. DFT can also misrank two forms, as r²SCAN puts rutile above anatase, and hcp Co above bcc."], "caution": "Some of these results are doubtful; see the notes after them.", "structure": {"cell": {"a": 2.852, "c": 2.891}, "sites": [["W", "1a", 0, 0, 0], ["N", "1d", "1/3", "2/3", 0.5]], "relaxed_in": "r²SCAN", "starting_structure": "a calculated one from the Materials Project"}, "values": {"energy_to_exchange_two_nearby_atoms_eV": 4.5}, "ground_state": {"method": "r²SCAN", "program": "dft", "energy_above_hull_meV_per_atom": 326, "magnetic_order": "none"}, "notes_on_the_results": {"notes": ["The cheapest pair that stays exchanged is N–W (3.60 Å), whose exchange takes 4.50 eV.", "The exchanged N ends 1.5 Å from the site that it was given, so the energy is that of what the swap turns into, and not of a plain pair of antisites. The distances that shorten by 0.4 Å or more, to under 3.6 Å, are 1 W–W from 2.89 to 2.49 Å, 2 N–W from 2.87 to 1.96 Å, 1 N–W from 3.60 to 1.98 Å, 1 W–W from 3.60 to 2.83 Å, 1 N–W from 2.85 to 2.09 Å, 4 W–W from 4.06 to 3.22 Å and 21 more, which may include new bonds. Besides, 4 W and 1 N move by 0.7 to 1.5 Å.", "A learned potential (PET-OMat) gave DFT its first guess. It also pushed the atoms around this pair to look for other minima, and the lowest that it reached in that way went back in DFT. N–W (2.19 Å) doesn't count, since on relaxing one of the two atoms goes back to its own site. The relaxation kept any symmetry that the pair has, which may be all that stops its atoms from going back.", "The remaining notes are on the crystal's structure and ground state.", "The crystal lies 326 meV per atom above another structure of this formula, one from OQMD in space group Pm-3m."]}, "run_times": {"this_property": ["The learned potential PET-OMat, relaxations of a supercell with an antisite pair, 2 runs (64 atoms, 1 defect position): 19 to 77 s each on 16 vCPUs.", "r²SCAN relaxation in a fixed cell, 4 runs (64 atoms, 3×3×3 k-mesh): from 6.1 min (8 steps) to 14 min (30 steps) on 16 vCPUs (AMD EPYC), summing to 43 min.", "r²SCAN single point, 7 runs (64 atoms): from 2.1 min (3×3×3 k-mesh, spin-polarised) to 30 min (6×6×6 k-mesh) on 16 vCPUs, summing to 49 min.", "r²SCAN single point, 2 runs (2 atoms): 4 s (864 k-points) and 28 s (6,912 k-points) on 4 vCPUs (AMD EPYC).", "Together these used 25 vCPU-hours.", "Its runs, timed or not, include those on the perfect crystal."]}}